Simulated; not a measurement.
{"formula": "Hg(OH)F", "space_group": "P2_12_12_1", "property": "second-order optical susceptibility", "method": {"name": "r²SCAN perturbation theory to third order, for the electrons at low frequency with the ions held", "program": "The DFT code, with our own scripts for the figures over directions", "known_error": "In our tests on 17 crystals with gaps over 1.5 eV in r²SCAN, a main entry was typically 15% from the one measured with infrared light and at worst 3 times it, in NaNO₂, and small entries were far rougher."}, "notes": ["The response has local fields but no excitons, and keeps r²SCAN's own gap, which is about 1.7 eV on its k-mesh, though a mesh can miss the band edges.", "d is half of χ⁽²⁾, in Voigt's notation with x, y and z along a, b and c. Symmetry, and Kleinman's at low frequency, gives the entries that aren't listed, and all change sign in the inverted crystal.", "A powder's d is Kurtz and Perry's root mean square over orientations, which ignores phase matching. The largest d is a size, without its sign.", "Miller's ratio is the powder's d over the cube of the mean linear susceptibility.", "The groups that contain hydrogen are held in one orientation here. In a real crystal such groups often turn or are disordered, which can average their share of the effect away.", "The tests that give the known error had no compound of Hg.", "The values leave out spin–orbit coupling.", "The remaining notes are on the crystal's structure and ground state.", "The gap in r²SCAN is typically 20 to 30% too narrow, by our tests."], "structure": {"cell": {"a": 4.945, "b": 5.969, "c": 6.921}, "sites": [["Hg", "4a", 0.2463, 0.0039, 0.1386], ["O", "4a", 0.0361, 0.9023, 0.3891], ["H", "4a", 0.1397, 0.4893, 0.1081], ["F", "4a", 0.0957, 0.392, 0.6109]], "relaxed_in": "r²SCAN", "starting_structure": "a measured one from the Crystallography Open Database"}, "values": {"powder_d_pm_per_V": 0.63, "largest_d_with_pump_and_harmonic_polarised_alike_pm_per_V": 0.86, "light_polarised_for_that_d": "at θ = 55° from z and φ = 45° from x", "d_pm_per_V": {"d14": 0.75}, "refractive_indices_for_light_polarised": {"along a": 1.807, "along b": 1.781, "along c": 1.96}, "miller_ratio_pm_per_V": 0.044}, "ground_state": {"method": "r²SCAN", "program": "dft", "energy_above_hull_meV_per_atom": 0, "magnetic_order": "none"}, "run_times": {"this_property": ["r²SCAN DFPT Raman tensors and χ⁽²⁾ with their ground state (16 atoms, 80 k-points, 150-point k-mesh for the density and further k-points of its own for the field's response): 98 s on 16 vCPUs (AMD EPYC)."]}}